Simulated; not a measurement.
{"formula": "V2FeRh5", "space_group": "Pbam", "property": "electric field gradients and quadrupole couplings", "method": {"name": "r²SCAN", "program": "dft", "known_error": "In our tests on 74 crystals, none a known magnet or with a U, 83 quadrupole couplings lay typically 10% from the measured ones, but small ones can be far off, and in four salts with nearly degenerate d orbitals Fe's Mössbauer splittings were mostly 1.6 to 3 times too large."}, "notes": ["The gradients are for atoms at rest. Vzz is the tensor's principal value of largest size. A coupling is the size of eQVzz/h, for the isotope's tabulated quadrupole moment Q (Stone, IAEA, INDC(NDS)-0833, 2021). A site's number counts its element's sites in the structure's order.", "The remaining notes are on the crystal's structure and ground state.", "r²SCAN puts the magnetic metals Cr, Fe and Co too low in energy beside many of their compounds, so one that has been made can seem unstable, most of all where that element is among its competing phases.", "r²SCAN can give a metal moments that are too large, or that the real one lacks, and can choose the wrong order."], "caution": "Some of these results are doubtful; see the notes after them.", "structure": {"cell": {"a": 5.303, "b": 10.566, "c": 3.797}, "sites": [["V", "4g", 0.2349, 0.3732, 0], ["Fe", "2b", 0, 0, 0.5], ["Rh", "2d", 0, 0.5, 0.5], ["Rh", "4g", 0.2316, 0.1202, 0], ["Rh", "4h", 0.0242, 0.7532, 0.5]], "relaxed_in": "r²SCAN", "starting_structure": "a calculated one from the Alexandria database"}, "values": {"sites": {"V": {"Vzz_1e21_V_per_m2": -0.52, "asymmetry": 0.3, "isotope": "51V", "quadrupole_coupling_size_MHz": 0.649, "highest_NQR_line_MHz": 0.138}, "Fe": {"Vzz_1e21_V_per_m2": 3.43, "asymmetry": 0.42}, "Rh1": {"Vzz_1e21_V_per_m2": 4.26, "asymmetry": 0.58}, "Rh2": {"Vzz_1e21_V_per_m2": -3.18, "asymmetry": 0.89}, "Rh3": {"Vzz_1e21_V_per_m2": -3.89, "asymmetry": 0.19}}}, "ground_state": {"method": "r²SCAN", "program": "dft", "energy_above_hull_meV_per_atom": 25, "magnetic_order": "antiferromagnetic"}, "notes_on_the_results": {"notes": ["By Löwdin's projections, V's d orbitals hold 3.80 electrons, and dxy + dx²−y² − (dxz + dyz)/2 − dz² is −0.01, with z along the axis of Vzz. These counts move charge from anions to cations, so they compare only between sites with like neighbours, and to about 0.03 electron. A positive imbalance makes Vzz more positive, but uneven p orbitals, which aren't counted, often outweigh it.", "At Fe, Rh1, Rh2 and Rh3, a coarser mesh of k-points may change the gradient by up to a quarter, or by 0.04 × 10²¹ V/m² where it is small.", "The gradients are those of the magnetic state, whose order, uneven filling of the orbitals or slight distortion can give a site a gradient or an asymmetry that the structure's symmetry forbids. Where it makes a site's atoms differ, the largest is given. Vzz runs from −0.52 to −0.35 at V, from −3.18 to −2.95 at Rh2 and from −3.89 to −3.59 at Rh3. An NQR line leaves out the hyperfine field of that order, which would split it.", "Where the asymmetry is near 1, Vzz's sign and axis say little.", "The remaining notes are on the crystal's structure and ground state.", "In its magnetic order, a distortion shifts atoms by up to 0.01 Å, which is averaged out in the structure that is given."]}, "run_times": {"this_property": ["r²SCAN single point with electric field gradients, 2 runs (32 atoms, spin-polarised): 2.5 min (126 k-points) and 6.3 min (264 k-points) on 16 vCPUs (Intel Xeon).", "r²SCAN single point (32 atoms, 224 k-points, spin-polarised): 5.9 min on 16 vCPUs (Intel Xeon).", "Together these used 3.9 vCPU-hours."]}}